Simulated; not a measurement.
{"formula": "Pt2BiTe", "space_group": "P-3m1", "property": "relaxed structure and formation energy", "method": {"name": "r²SCAN+rVV10", "program": "dft", "known_error": "On layered crystals in our tests, it missed measured formation enthalpies by 0.08 eV per atom and volumes by 1.9% on average. Its competing phases and elements may have used any of our builds. Put on one zero, their energies agreed within 0.13 meV per atom in nine of ten, but about one magnetic run in fifty ended in another state."}, "notes": ["A learned potential took the relaxation's first steps, and DFT finished it. No distortion of lower symmetry was looked for, except any that an order of spins or orbitals brings, so the crystal may be unstable against one.", "The values with spin–orbit coupling rest on a further run, with no atom moved. All the others leave it out. In our tests on four compounds of Pb, formation energies lay 0.12 eV per atom below measured enthalpies on average without the coupling, and 0.03 below with it.", "The hull is built from a list of measured and predicted phases of these elements, in the same method. Most of those were relaxed by a learned potential and then loosely by DFT, which in a few left the potential's cell as it was.", "In our tests the cohesive energies of 22 transition metals missed by 0.4 eV per atom on average, and a compound carries its elements' errors in proportion.", "Without spin–orbit coupling, which lowers free atoms of Tl, Pb, Bi and Po, the cohesive energy is too high.", "The states at the Fermi level are averaged over about 0.1 eV.", "A label such as Pt1 counts that element's sites, in the structure's order.", "The formation energy is relative to fcc Pt, rhombohedral Bi and trigonal Te.", "Our list of phases has no other structure of this formula, so none was compared."], "values": {"formation_energy_eV_per_atom": -0.227, "energy_above_hull_meV_per_atom": 91, "cohesive_energy_eV_per_atom": 4.55, "band_gap_eV": 0.0, "states_at_fermi_level_per_eV_per_atom": 0.47, "unenhanced_sommerfeld_coefficient_mJ_per_K2_per_mol_of_atoms": 1.1, "density_g_per_cm3": 12.85, "volume_Å3_per_atom": 23.48, "magnetic_order": "none", "formation_energy_with_spin_orbit_eV_per_atom": -0.15, "band_gap_with_spin_orbit_eV": 0.0, "states_at_fermi_level_with_spin_orbit_per_eV_per_atom": 0.51, "dimensions_of_bonding": 2, "is_polar": false, "nearest_neighbours_Å": {"Pt–Te": 2.67, "Pt–Pt": 2.72, "Pt–Bi": 2.73}, "neighbours": {"Pt1": "4 Pt (3 at 2.72 and 1 at 2.98 Å) and 3 Bi at 2.73 Å", "Pt2": "3 Te at 2.67 Å, 3 Bi at 2.87 Å and 1 Pt at 2.98 Å", "Bi": "6 Pt (3 at 2.73 and 3 at 2.87 Å) [distorted trigonal prism]", "Te": "3 Pt at 2.67 Å [TePt₃ trigonal pyramid]"}, "lowest_mixture_of_other_formulas": [{"formula": "PtBi", "space_group": "P6_3/mmc", "share_of_atoms": 0.5, "formation_energy_eV_per_atom": -0.27, "structure_is_from": "the Materials Project"}, {"formula": "PtTe", "space_group": "R-3m", "share_of_atoms": 0.5, "formation_energy_eV_per_atom": -0.367, "structure_is_from": "the Materials Project"}], "energy_above_that_mixture_meV_per_atom": 91}, "structure": {"cell": {"a": 4.095, "c": 12.934}, "sites": [["Pt", "2d", "1/3", "2/3", 0.0523], ["Pt", "2d", "1/3", "2/3", 0.2826], ["Bi", "2c", 0, 0, 0.1574], ["Te", "2d", "1/3", "2/3", 0.6214]], "relaxed_in": "r²SCAN+rVV10", "before_relaxation": {"source": "a calculated one from the Alexandria database", "space_group": "P-3m1", "cell": {"a": 4.172, "c": 13.094}, "sites": [["Pt", "2d", "1/3", "2/3", 0.051], ["Pt", "2d", "1/3", "2/3", 0.2813], ["Bi", "2c", 0, 0, 0.1544], ["Te", "2d", "1/3", "2/3", 0.6273]]}}, "notes_on_the_results": {"notes": ["Through its 3 Te, Pt2 shares corners with 6 Pt (Pt–Te–Pt 100°). That count leaves out Bi.", "The strongest bonds, judged by their lengths, form layers, and the shortest contact between those is Te–Te at 3.93 Å.", "No lower state came from starting with parallel spins."]}, "run_times": {"relaxation_and_ground_state": ["The learned potential PET-MAD, first guess at the structure, which DFT may not use (8 atoms): 16 s on 4 vCPUs (AMD EPYC).", "r²SCAN+rVV10 single point, 4 runs (8 atoms): from 9 s (225 k-points, light settings) to 16 s (225 k-points, spin-polarised, light settings) on 4 vCPUs (Intel Xeon), summing to 49 s.", "r²SCAN+rVV10 relaxation, 2 runs (8 atoms): 15 s (225 k-points, 7 steps) and 16 s (576 k-points, 6 steps) on 16 vCPUs (Intel Xeon).", "r²SCAN+rVV10 single point with band energies (8 atoms, 300 k-points, bands at 155 k-points): 19 s on 16 vCPUs (Intel Xeon).", "r²SCAN+rVV10 single point with density of states (8 atoms, 144 k-points, 1,152-point k-mesh for the density of states): 13 s on 16 vCPUs (AMD EPYC).", "r²SCAN+rVV10+SOC single point with density of states (8 atoms, 144 k-points, 1,152-point k-mesh for the density of states): 23 s on 16 vCPUs (Intel Xeon).", "Together these used 27 vCPU-minutes."]}}